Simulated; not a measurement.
{"formula": "K5YbMo4O16", "space_group": "C2/c", "property": "band gap", "method": {"name": "HSE06, without phonons or spin–orbit coupling", "program": "dft", "known_error": "We have no test on such magnets, and in our tests on 44 magnetic insulators of 3d metals HSE06 missed the measured gap by 0.7 eV on average."}, "notes": ["Spin–orbit coupling, which is left out, splits a partly filled f shell, and may change this gap markedly.", "Coordinates of k are in the reciprocal axes of the conventional cell.", "The remaining notes are on the crystal's structure and ground state.", "r²SCAN binds trivalent Yb too weakly, by about 0.6 eV for each Yb atom beyond its usual error, and divalent YbCl₂ by 0.4, in our tests against measurement. It also puts Yb's filled 4f levels too high, which narrows the gap of a compound of divalent Yb or closes it.", "r²SCAN can choose the wrong magnetic order, or give one to a crystal that really has none."], "caution": "The crystal's structure or ground state is in some doubt; see the notes after the results.", "values": {"band_gap_eV": 4.67, "gap_type": "direct", "valence_top_at": "zone-boundary point k = (1, 0, 0)", "conduction_bottom_at": "zone-boundary point k = (1, 0, 0)", "least_direct_gap_eV": 4.67, "band_gap_with_spin_orbit_eV": null}, "structure": {"cell": {"a": 14.778, "b": 12.116, "c": 10.572, "beta": 114.32}, "sites": [["K", "4e", 0, 0.1075, 0.25], ["K", "8f", 0.2058, 0.3718, 0.5675], ["K", "8f", 0.2169, 0.0997, 0.063], ["Yb", "4e", 0, 0.6157, 0.25], ["Mo", "8f", 0.0903, 0.3646, 0.1375], ["Mo", "8f", 0.104, 0.1334, 0.6561], ["O", "8f", 0.0207, 0.0957, 0.9223], ["O", "8f", 0.0277, 0.3151, 0.4005], ["O", "8f", 0.1085, 0.4896, 0.2374], ["O", "8f", 0.0985, 0.3971, 0.9761], ["O", "8f", 0.1095, 0.2702, 0.7315], ["O", "8f", 0.1546, 0.1303, 0.5322], ["O", "8f", 0.1691, 0.0338, 0.7833], ["O", "8f", 0.1744, 0.2601, 0.2241]], "relaxed_in": "r²SCAN", "starting_structure": "a measured one from the Crystallography Open Database"}, "ground_state": {"method": "r²SCAN", "program": "dft", "energy_above_hull_meV_per_atom": 0, "band_gap_eV": 1.01, "band_gap_with_spin_orbit_eV": 0.8, "magnetic_order": "ferromagnetic", "kind_of_order_is_decided_in_this_method": false}, "notes_on_the_results": {"notes": ["Both edges belong to the minority spin.", "The conduction bands are as low at Γ, to within 0.01 eV.", "HSE06 with spin–orbit coupling isn't set up here for magnets. The change that the coupling makes in r²SCAN would leave a gap of 4.47 eV, but what it does to this partly filled shell there needn't hold in HSE06.", "The remaining notes are on the crystal's structure and ground state.", "The magnetic order is undecided, since the lowest states are too close to rank with confidence.", "The ground state's band edges weren't searched for again with spin–orbit coupling, so its gap with that may be too wide."]}, "run_times": {"this_property": ["HSE06 single point with band energies (52 atoms, 9 k-points, bands at 5 k-points, spin-polarised): 13 min on 32 vCPUs (AMD EPYC)."]}}